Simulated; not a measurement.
{"formula": "CoAuO2", "space_group": "R-3m", "property": "band gap", "method": {"name": "HSE06, without phonons or spin–orbit coupling, but for the values that name the coupling", "program": "dft", "known_error": "In our tests on eight compounds of Cr, Fe, Co or Ni without moments, HSE06's gap was always wider than the measured one, by 0.5 to 2.3 eV, about as much as it lay above plain r²SCAN's."}, "notes": ["If this gap lies between the filled and the empty d levels of Co, HSE06 may overstate it, since in pyrite it sets such levels over 1 eV farther apart than GW does (Zhang and Jiang, 2021, Front. Chem. 9, 747972).", "HSE06's band edges were sought on its k-mesh, at points where the ground state's bands lie at or near their edges, and where its own levels pointed to a narrower gap. So a place that symmetry doesn't fix is usually taken from those bands, and is only rough.", "The change that spin–orbit coupling makes to the gap is from HSE06 made self-consistent with it.", "Coordinates of k are in the reciprocal axes of the conventional cell."], "values": {"band_gap_eV": 1.38, "gap_type": "indirect", "valence_top_at": "zone-boundary point k = (0.5, 0, 0.5)", "conduction_bottom_at": "near k = (0, 0.34, 0.89)", "least_direct_gap_eV": 2.36, "least_direct_gap_at": "near k = (0, 0.43, 0.95)", "band_gap_with_spin_orbit_eV": 1.24, "least_direct_gap_with_spin_orbit_eV": 2.23}, "structure": {"cell": {"a": 2.891, "c": 18.217}, "sites": [["Co", "3a", 0, 0, 0], ["Au", "3b", 0, 0, 0.5], ["O", "6c", 0, 0, 0.3855]], "relaxed_in": "r²SCAN+U (U = 2.3 eV on Co)", "starting_structure": "a calculated one from the Materials Project"}, "ground_state": {"method": "r²SCAN+U", "program": "dft", "energy_above_hull_meV_per_atom": 0, "band_gap_eV": 0.66, "band_gap_with_spin_orbit_eV": 0.55, "magnetic_order": "none"}, "run_times": {"this_property": ["HSE06 single point with band energies, 2 runs (4 atoms, 432 k-points): 10 s (bands at 5 k-points) and 15 s (bands at 6 k-points) on 16 vCPUs (AMD EPYC).", "r²SCAN single point, 2 runs (4 atoms): 5 s (256 k-points) and 6 s (1,024 k-points) on 4 vCPUs (AMD EPYC).", "r²SCAN single point with band energies, 5 runs (4 atoms, 578 k-points): from 6 s (bands at 38 k-points) to 8 s (bands at 268 k-points) on 4 vCPUs (AMD EPYC), summing to 34 s.", "r²SCAN+SOC single point with band energies (4 atoms, 338 k-points, with a search for the band edges over many further k-points): 13 s on 4 vCPUs (AMD EPYC).", "HSE06+SOC single point with band energies (4 atoms, 432 k-points, bands at 4 k-points): 86 s on 16 vCPUs (AMD EPYC).", "Together these used 33 vCPU-minutes.", "Of these, the runs added for a hybrid functional (methods run: HSE06) used 2.7 vCPU-minutes.", "Of these, the runs added for HSE06 with spin–orbit coupling (methods run: r²SCAN, HSE06, r²SCAN+SOC, HSE06+SOC) used 31 vCPU-minutes.", "A calculation may also rest on runs that weren't added for it."]}}